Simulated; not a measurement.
{"formula": "CoBr2", "space_group": "P-3m1", "property": "relaxed structure and ground state", "method": {"name": "r²SCAN+D3", "program": "dft", "in_general": "The crystal is relaxed with density functional theory in a plane-wave PAW code, using r²SCAN+D3, with spin. That is r²SCAN, a meta-GGA functional, with the D3(BJ) correction for dispersion forces. DFT starts from a learned potential's guess (PET-MAD or PET-OMat) where that lies near the starting structure, and from the starting structure too where the guess goes far. A few collinear magnetic orders are tried wherever a moment survives, and the relaxation keeps the starting symmetry unless such an order lowers it. All this is at 0 K, for perfectly ordered crystals, without zero-point energy, spin–orbit coupling or a Hubbard U. D3 adds an attraction between pairs of atoms, whose strength goes by their elements and their numbers of neighbours. It is used with Becke–Johnson damping and without its three-body term. D4 has one, but its pair terms differ too, since they depend on charges and have other fitted numbers. In the binding between layers, chains or molecules, that difference outweighed the triples in about half of 38 crystals that we compared. For some elements the pairs' strength can change abruptly with the number of neighbours, which put steps of up to 75 meV per atom in the energies of their measured crystals as we scaled the cells. Such steps turned up with Cr, Mn, Fe, Co, Ni, Ge, Mo, Tc, Ru, Pd, In, Sn, W, Re, Tl and Pb, though seldom with some of them."}, "notes": ["The dispersion term of r²SCAN+D3 can change abruptly with an atom's number of neighbours. As we scaled measured crystals' cells, this put steps of up to 15 meV per atom in the energies of some with Co. We didn't check this crystal or its elements' references for such a step. One could make its cell and energy wrong."], "caution": "Some of these results are doubtful; see the notes after them.", "values": {"volume_Å3_per_atom": 24.36, "density_g_per_cm3": 4.97, "formation_energy_eV_per_atom": -0.632, "band_gap_eV": 1.49, "least_direct_gap_eV": 1.56, "magnetic_order": "antiferromagnetic", "net_spin_moment_μB_per_formula_unit": 0.0, "largest_atomic_spin_moment_μB": 2.58}, "structure": {"cell": {"a": 3.723, "c": 6.087}, "sites": [["Co", "1a", 0, 0, 0], ["Br", "2d", "1/3", "2/3", 0.2341]], "relaxed_in": "r²SCAN+D3", "starting_structure": "a calculated one from the Materials Project", "before_relaxation": {"space_group": "P-3m1", "cell": {"a": 3.743, "c": 6.413}, "sites": [["Co", "1a", 0, 0, 0], ["Br", "2d", "1/3", "2/3", 0.222]]}}, "measured": ["Measured at an unlisted temperature: a = 3.728 Å and c = 6.169 Å (Wilkinson et al., Physical Review, 1959; COD 9016149). The relaxed volume is 1.6% smaller. Only the cell is compared, since that entry's coordinates are uncertain."], "notes_on_the_results": {"notes": ["Relaxed CoBr₂: space group P-3m1, 3 atoms in the primitive cell, 24.36 Å³ per atom, 4.97 g/cm³", "Neighbours: Co has 6 Br at 2.58 Å [CoBr₆ octahedron]. Br has 3 Co at 2.58 Å. The shortest Co–Co distance is 3.72 Å.", "The strongest bonds, judged by their lengths, form layers, and the shortest contact between those is Br–Br at 3.89 Å.", "Formation energy: −0.632 eV per atom, from ferromagnetic fcc Co (space group Fm-3m; r²SCAN+D3 puts this form 24 meV per atom lower than hcp Co) and solid Br₂ (space group Cmce).", "D3's coefficients for Co aren't steady in this crystal. As its lengths go from 85% to 102%, their change moves D3's energy by 13.2 meV per atom, by the program s-dftd3. In our tests of HSE06+D3, crystals in which it moved by over 8 meV per atom typically came out 2% larger in volume than in r²SCAN+rVV10, and others 3% smaller. So this cell and its energy may be false.", "Magnetism: antiferromagnetic, with no net moment. Spins are parallel out to 3.72 Å, and opposed in all of the Co–Co pairs at 6.09 Å and in none at 6.45 Å. The spins form alternating (001) layers, 6.1 Å apart. The moments within atomic spheres, whose radii are about 0.4 of each atom's shortest bond and so grow with it, are Co ±2.58, Br ±0.14 μB.", "This is the lowest state found from seven collinear starts. On the structure relaxed from parallel spins, rougher runs with fewer k-points give the states these energies in meV per Co, by the share of Co–Co pairs that are opposed: this order (none at 3.72 Å, all at 6.11 Å and none at 6.45 Å), −4.0; parallel, 0; 2/3 at 3.72 Å, all at 6.11 Å and 1/3 at 6.45 Å, +1.3; 2/3 at 3.72 Å, none at 6.11 Å and 1/3 at 6.45 Å, +1.8. With each relaxed and with the full k-points, this state lies 4.1 meV per Co below parallel spins. The list leaves out further states, from +4.7 up.", "Band gap (r²SCAN+D3): 1.49 eV, indirect. The least direct gap is 1.56 eV. That is in the zone of the magnetic cell, which is twice as large as the crystal's primitive cell and folds its bands."], "on_the_method": {"caveats": ["D3's coefficients for Co aren't steady in this crystal. As its lengths go from 85% to 102%, their change moves D3's energy by 13.2 meV per atom, by the program s-dftd3. In our tests of HSE06+D3, crystals in which it moved by over 8 meV per atom typically came out 2% larger in volume than in r²SCAN+rVV10, and others 3% smaller. So this cell and its energy may be false.", "D3's coefficients change steeply with this crystal's size, which may have given it a false cell, energy, modulus or magnetic order."]}}, "run_times": {"this_calculation": ["r²SCAN+D3 single point, 10 runs: from 2 s (3 atoms, 108 k-points, light settings) to 46 s (12 atoms, 48 k-points, spin-polarised, light settings) on 4 vCPUs (Intel Xeon), summing to 2.7 min.", "r²SCAN+D3 relaxation, 3 runs (3 atoms, spin-polarised): from 23 s (600 k-points, 3 steps) to 83 s (144 k-points, 11 steps) on 4 vCPUs (Intel Xeon), summing to 2.2 min.", "r²SCAN+D3 relaxation (6 atoms, 300 k-points, spin-polarised, 7 steps): 16 s on 16 vCPUs (Intel Xeon).", "r²SCAN+D3 single point with band energies, 2 runs (6 atoms, 300 k-points, spin-polarised): 14 s (bands at 29 k-points) and 40 s (bands at 61 k-points) on 4 vCPUs (Intel Xeon).", "s-dftd3, D3 dispersion energies at several volumes (3 atoms): 1 s on 4 vCPUs (AMD EPYC).", "Together these used 28 vCPU-minutes."]}}